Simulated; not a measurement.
{"property": "charge levels of a point defect", "host": "crystalline InGaZnO₄, with Ga and Zn ordered in rows", "formula": "InGaZnO4", "space_group": "P2/m", "defect": "Sn on a site of In", "symbol": "Sn_In", "method": "The defects' values and the gaps are calculated by DFT, and not measured. The main ones are the hybrid HSE06's, with PBE0's and r²SCAN's beside them where those were obtained. The program is the DFT code, a plane-wave PAW code, at 420 eV, with one mean-value k-point in each supercell. In every functional the cell is held at r²SCAN's lattice, and the host's sites and the distances between them are r²SCAN's. At each charge r²SCAN relaxed many starts in the small cell (sites, bonds made or broken, spins and random moves), and the best of those in the main cell. HSE06 then relaxed the best few at the charges that might be stable, with further starts where a carrier might settle on one atom. PBE0, whose gap is wider, relaxed HSE06's lowest states again. Charged cells have Kumagai and Oba's correction (Phys. Rev. B 89, 195205), by our own code, with the static permittivity. Band edges are the perfect crystal's in the same functional, a hybrid's from a coarse mesh plus r²SCAN's change to a fine one, and they aren't shifted to the measured gap. As a check of the size, r²SCAN's lowest structures were relaxed again in the large cell. There is no spin–orbit coupling, dispersion term or vibrational energy. Each run's spin is collinear and fixed. Open shells with no net spin were tried only on dangling bonds in a covalent crystal, or where some moments had turned over by themselves. Holes on separate anions were mostly tried only with parallel spins, so their net spin is undecided.", "known_error": "Against 60 measured levels of pairs, most of them in Si and none a deep one in an oxide, this method's HSE06 missed by 0.09 eV on average and by at most 0.42, so close levels or spins may be in the wrong order, and 14 of the 60 came out metastable or at or beyond a band's edge. Against 18 measured binding energies HSE06 missed by 0.21 eV on average and by at most 0.74, nearly always binding too strongly. Other functionals' values weren't checked against measurements. Levels in wide-gap oxides and nitrides are probably less sure, since they move with the share of exact exchange. The large cell moved about 95% of r²SCAN's levels and bindings by 0.09 eV or less, though it tends to move a layered host's further. Searching 61 defects again, with three times the random moves, found a lower state in HSE06 for 5 of them, by 0.2 to 0.5 eV, and at 7 of 183 stable charges.", "definitions": "Each charge has the lowest sites, shape and spin that were found for it, so a level may join states on unlike sites. Levels are thermodynamic. Stable charges, structures and unlabelled values are HSE06's. A level at or just beyond an edge is of a localised state, and may lie inside the real gap, above all where HSE06's is too narrow. Another functional's values are for the same charges, from its own valence band, and may lie outside its own gap. They're left out where no such state was obtained in it, or its lowest isn't counted. A state isn't counted if a carrier has over 30% of its weight spread on the far half of the atoms, so shallow, hydrogen-like levels are missing, and such a donor or acceptor shows as charged across the gap. Nor is one in which the host breaks down at an extreme charge, by joining its anions with more holes than the parts bring or by further atoms leaving their sites, though most that have a milder charge's shape do count, as do most pairs with v_O at +2. Such states weren't searched in full. A state's energy is its cell's less the perfect cell's, with its electrons exchanged at the valence band's top and no reservoir for its atoms. Its nearest atoms are in Å from its middle. An atom's moment is the spin in its share of the cell, which can be a neighbour's dangling bond's. A small v is a vacancy.", "notes_with_values_in_HSE06_unless_they_name_another_method": [], "band_gap_eV": {"HSE06": 2.98, "PBE0": 3.68, "r2SCAN": 1.78}, "stable_charges_in_HSE06": [1], "charge_transition_levels": [], "states": [{"method": "HSE06", "charge": 1, "stable_for_fermi_levels_eV": [0.0, 2.98], "net_spin_μB": 0, "structure": "One Sn lies on a 6-fold site of In, with 6 O at 2.07 to 2.12 Å.", "energy_eV": {"HSE06": -429.1}, "of_which_Kumagai_Oba_correction_eV": 0.145, "nearest_atoms": ["Sn 0.00 0.00 0.00", "O 1.59 -0.89 -0.99", "O -1.59 0.89 0.99", "O -0.03 -1.82 0.99", "O 0.03 1.82 -0.99", "O 1.57 0.91 1.11", "O -1.57 -0.91 -1.11"], "next_state_found": {"method": "HSE06", "higher_by_eV": {"HSE06": 0.04}, "net_spin_μB": 0, "structure": "One Sn lies on a 6-fold site of In, with 6 O at 2.06 to 2.11 Å."}}], "search": {"charges_tried": [-1, 0, 1], "r2SCAN_relaxations_in_the_small_cell": 122, "r2SCAN_relaxations_in_the_main_cell": 4, "HSE06_relaxations": 2}, "host_crystal": {"lattice": "relaxed in r²SCAN", "primitive_cell_Å": ["6.6339 0.0247 0.0277", "-1.6478 2.8541 0.0000", "1.6985 0.9806 8.6079"], "atoms_Å": ["Ga 1.6543 2.8578 0.0470", "In 1.6927 2.8800 5.5759", "Ga 0.0327 1.9216 2.4968", "O 1.6350 2.8467 2.2002", "O 0.0520 1.9327 0.3436", "O 6.6606 1.9428 4.4664", "O 5.0066 0.9878 6.7130", "Zn 1.6929 0.9774 8.5639", "In 5.0097 2.8923 5.5897", "Zn 3.3403 1.9285 2.5878", "O 5.0529 2.9173 2.3209", "O 3.2680 1.8868 0.2505", "O 3.3670 1.9440 4.5695", "O 1.6662 0.9620 6.5822"], "static_permittivity_in_r2SCAN_xx_yy_zz": [9.2, 9.1, 17.2], "supercells": {"small": {"atoms": 84, "nearest_image_Å": 9.9}, "main": {"atoms": 168, "nearest_image_Å": 13.2, "matrix": [[-2, -3, 1], [0, 3, -1], [-1, -3, -1]], "k_point": [0.147, 0.187, -0.292]}, "large": {"atoms": 336, "nearest_image_Å": 17.3}}}, "run_times": ["search of many r²SCAN relaxations, four at a time, in the small cell, 3 runs (84 atoms): 496 to 1,436 s each on 16 vCPUs (AMD EPYC).", "r²SCAN relaxation, in the main cell, 5 runs: 77 to 109 s each on 8 vCPUs (AMD EPYC).", "HSE06 band edges, in the primitive cell (14 atoms): 20 s on 32 vCPUs (AMD EPYC).", "r²SCAN band edges, in the primitive cell, 2 runs (14 atoms): 8 to 75 s each on 32 vCPUs (AMD EPYC).", "HSE06 relaxation, in the main cell, 3 runs: 7 to 8 s each on one H100.", "r²SCAN relaxation, in the large cell: 64 s on 32 vCPUs (AMD EPYC).", "r²SCAN relaxation, in the large cell: 7 s on one H100.", "PBE0 relaxation, in the main cell, 2 runs: 7 s each on one H100.", "PBE0 band edges, in the primitive cell (14 atoms): 19 s on 32 vCPUs (AMD EPYC)."]}